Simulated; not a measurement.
{"formula": "LaCo5Ge3", "space_group": "Cmcm", "property": "Bader charges", "method": {"name": "r²SCAN, with Bader's analysis of the density", "program": "our DFT code", "known_error": "In our tests on over 100 crystals, our DFT code's and VASP's mean charges of an element differed by 0.01 e in the median, and by about 0.3 e at most, in perchlorates, where our DFT code's match a calculation with all the electrons."}, "notes": ["Sites are numbered by element in the order of the structure's list, and are given only where an element's atoms differ by 0.05 e or more.", "A Bader charge is not an oxidation state: in a salt it's usually smaller, and in an alloy it also counts how the atoms share the space.", "Our own script averages the atoms' charges, and gives any maximum of the density on a bond between two like atoms of a non-metal or metalloid to those atoms.", "Electrons between the atoms, as in an electride, count as an atom's unless the density has a maximum there.", "The remaining notes are on the crystal's structure and ground state.", "r²SCAN puts the magnetic metals Cr, Fe and Co too low in energy beside many of their compounds, so one that has been made can seem unstable, most of all where that element is among its competing phases.", "r²SCAN can give a metal moments that are too large, or that the real one lacks, and can choose the wrong order."], "caution": "The crystal's structure or ground state is in some doubt; see the notes after the results.", "structure": {"cell": {"a": 3.973, "b": 12.238, "c": 11.196}, "sites": [["La", "4c", 0, 0.1875, 0.25], ["Co", "4a", 0, 0, 0], ["Co", "8f", 0, 0.1847, 0.559], ["Co", "8f", 0, 0.4577, 0.1457], ["Ge", "4c", 0, 0.9008, 0.25], ["Ge", "8f", 0, 0.371, 0.5432]], "relaxed_in": "r²SCAN", "starting_structure": "a calculated one from the Alexandria database"}, "values": {"mean_charges_e": {"La": 1.59, "Co": -0.09, "Ge": -0.38}, "charges_of_unlike_sites_e": {"Co1": 0.16, "Co2": -0.2, "Co3": -0.11, "Ge1": -0.33, "Ge2": -0.4}, "mean_basin_volumes_Å3": {"La": 21.4, "Co": 12.9, "Ge": 16.7}}, "ground_state": {"method": "r²SCAN", "program": "our DFT code", "energy_above_hull_meV_per_atom": 46, "magnetic_order": "antiferromagnetic", "kind_of_order_is_decided_in_this_method": false}, "notes_on_the_results": {"notes": ["The remaining notes are on the crystal's structure and ground state.", "The magnetic order is undecided, since the lowest states are too close to rank with confidence.", "In its magnetic order, a distortion strains the crystal by up to 0.9% and shifts atoms by up to 0.01 Å, which is averaged out in the structure that is given."]}, "run_times": {"this_property": ["Our DFT code, r²SCAN single point with Bader charges (36 atoms, 192 k-points, spin-polarised): 4.3 min on 16 vCPUs (Intel Xeon)."]}}